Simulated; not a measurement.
{"title": "H* + H* → H₂(g), at neighbouring atoms of two dimers in one row (Si–H and Si–H) on Si(001)-2×1, strained by +1.5% in its plane", "sort": "recombinative desorption", "process": "epitaxy on Si from the vapour, or its doping, pretreatment or contamination", "equation": "H* + H* → H₂(g)", "surface": "Si(001)-2×1, strained by +1.5% in its plane: rows of dimers, eight to a cell. It is clean but for the reacting site. The site is neighbouring atoms of two dimers in one row (Si and Si), which each bear H. In the equation, * marks a group on the surface.", "series": [{"series": "recombinative desorption, as the strain changes (reaction: H* + H* → H₂(g); crystal: Si; face: (001)-2×1; cover of the other sites: none; at neighbouring atoms of two dimers in one row (Si–H and Si–H))", "what_changes": "the strain", "here": "strained by +1.5% in its plane"}, {"series": "recombinative desorption, as the site changes (reaction: H* + H* → H₂(g); crystal: Si; face: (001)-2×1; cover of the other sites: none; strain: strained by +1.5% in its plane)", "what_changes": "the site", "here": "at neighbouring atoms of two dimers in one row (Si–H and Si–H)"}, {"series": "recombinative desorption, as the reaction changes (crystal: Si; face: (001)-2×1; cover of the other sites: none; site: neighbouring atoms of two dimers in one row; strain: strained by +1.5% in its plane)", "what_changes": "the reaction", "here": "H* + H* → H₂(g), at neighbouring atoms of two dimers in one row (Si–H and Si–H)"}, {"series": "recombinative desorption, as the crystal changes (reaction: H* + H* → H₂(g); face: (001)-2×1; cover of the other sites: none; site: neighbouring atoms of two dimers in one row; strain: strained by +1.5% in its plane)", "what_changes": "the crystal", "here": "Si, at neighbouring atoms of two dimers in one row (Si–H and Si–H)"}, {"series": "recombinative desorption, as the cover of the other sites changes (reaction: H* + H* → H₂(g); crystal: Si; face: (001)-2×1; strain: strained by +1.5% in its plane; at neighbouring atoms of two dimers in one row (Si–H and Si–H))", "what_changes": "the cover of the other sites", "here": "none"}], "method": {"slab": "The slab has 7 atomic layers, and was built, before its strain, at the bulk's r²SCAN+rVV10 lattice constants. Its lowest two layers are held, as is the underside's ending of H. The top's reconstruction and cover were chosen, and weren't tested against others. For this record DFT relaxed all but the 64 held atoms of the slab's 146 (Si₁₁₂H₃₄), in a periodic cell of 15.61 by 15.61 Å at 90° (2.44 nm²) that is 25 Å high.", "dft": "Plane-wave PAW DFT in our DFT code, with a cutoff of 510 eV (around which the plane waves fade out), the single k-point (0.25, 0.25), Gaussian smearing of 0.02 eV and a dipole correction. Each gas is one molecule in a box, at the same cutoff. Structures were converged on r²SCAN+rVV10's own forces, to 0.03 eV/Å unless a doubt says otherwise, by our optimiser, in which a learned potential only chooses the next point. Each energy is then a single point with a search for lower electronic states, magnetic ones included. The values in HSE06-D3(BJ), rev-vdW-DF2 and RPBE are such single points on r²SCAN+rVV10's structures, and not those methods' own minima or saddles. RPBE has no dispersion term, so can put a state that dispersion binds, as it does a large adsorbed molecule, far too high.", "search": "Paths were searched with the potential PET-MAD (PET-MAD-S 1.6, learned from r²SCAN without spin), with D3(BJ) added. From 1 choice of reacting atoms it relaxed 95 poses with the bonds half made, tried to climb from 1 of them to saddles, and drove the bonds from 10 other starts, and found 11 paths, repeats included. One of the lowest paths was then tried in DFT. Each saddle has a negative curvature in DFT, and was followed down on both sides. A lower path, or another reaction altogether, may exist.", "zero_point_terms": "They are harmonic, from the vibrations of 9 atoms at and around the reacting bonds, with all the others held. Each is for r²SCAN+rVV10's own states, and needn't suit a method whose value is between others."}, "known_errors": ["This sort of step missed our check against measurements. Against 6 measured barriers to the desorption of H₂ from Si, Ge and diamond, and of HCl and HBr from Ge, with zero-point terms added and the lowest of our mechanisms for each, r²SCAN+rVV10 was off by 0.33 eV on average (15% of their mean size), and too high in 4. On the same structures the error was 0.34 eV (15%) in HSE06-D3(BJ), 0.43 eV (19%) in rev-vdW-DF2, 0.49 eV (21%) in RPBE. Of 8 differences over 0.3 eV between those cases, r²SCAN+rVV10 had the right sign in 8, and was off by 0.63 eV (39%) on average. Most of the references rest on desorption peaks with an assumed prefactor, and are uncertain by about 15%. The largest misses, on diamond, are each for one mechanism. ", "In 94 random steps of this kind, a second search with two to four times the tries found a path more than 0.1 eV lower, or one with no barrier, in 6, where barriers averaged 1.0 eV. Six slower ones hadn't ended, and neither search can find a mechanism that wasn't among its routes.", "On our structures, mostly of non-metals, VASP's single points repeated 133 of r²SCAN+rVV10's barriers to 0.008 eV on average (1% of their mean size), and 159 reaction energies to 0.012 eV (1%). A finer k-mesh moved such values by under 0.01 eV on average (under 1%), and by 0.17 eV at most.", "Energies are electronic ones, extrapolated to no smearing, with no zero-point, thermal or entropy terms and no spin–orbit coupling. They hold for this slab and coverage, and the slab's size wasn't varied for this case."], "doubts": ["Some of these results are doubtful; see the notes after them."], "reacting_bonds": {"site_and_mechanism": "the two groups join and leave", "bonds_to_form": ["H145–H146"], "bonds_to_break": ["Si11–H145", "Si15–H146"]}, "outcome": "One saddle was found on the path.", "values": [{"quantity": "barrier", "definition": "The energy of the saddle less that of the surface before the step.", "eV": {"r²SCAN+rVV10": 2.26, "HSE06-D3(BJ)": 2.24, "rev-vdW-DF2": 2.01, "RPBE": 2.06}, "agreement": "The slab's 3 methods with dispersion span 0.25 eV, or 11% of r²SCAN+rVV10's value.", "zero_point_term_to_add_eV": {"r²SCAN+rVV10": -0.1}}, {"quantity": "reverse barrier", "definition": "The energy of the saddle less that of the path's end.", "eV": {"r²SCAN+rVV10": 0.17, "HSE06-D3(BJ)": 0.18, "rev-vdW-DF2": 0.12, "RPBE": 0.21}, "agreement": "The slab's 3 methods with dispersion span 0.06 eV, or 35% of r²SCAN+rVV10's value.", "zero_point_term_to_add_eV": {"r²SCAN+rVV10": 0.04}}, {"quantity": "reaction energy", "definition": "The energy of the products apart less that of the surface before the step. It's negative where the step releases energy. The surface after is the lowest of 3 relaxed forms.", "eV": {"r²SCAN+rVV10": 2.05, "HSE06-D3(BJ)": 1.93, "rev-vdW-DF2": 1.58, "RPBE": 1.46}, "agreement": "The slab's 3 methods with dispersion agree on the sign, and span 0.47 eV, or 23% of r²SCAN+rVV10's value. RPBE, without dispersion, has the same sign as r²SCAN+rVV10.", "zero_point_term_to_add_eV": {"r²SCAN+rVV10": -0.16}}, {"quantity": "reaction energy before anything leaves", "definition": "The energy of the path's end less that of the surface before the step.", "eV": {"r²SCAN+rVV10": 2.09, "HSE06-D3(BJ)": 2.05}, "zero_point_term_to_add_eV": {"r²SCAN+rVV10": -0.14}}, {"quantity": "desorption energy of what leaves", "definition": "The energy of the products apart less that of the path's end. It includes the surface's relaxation afterwards, and no barrier to it was searched for.", "eV": {"r²SCAN+rVV10": -0.04, "HSE06-D3(BJ)": -0.12, "RPBE": -0.4}, "zero_point_term_to_add_eV": {"r²SCAN+rVV10": -0.02}}], "rate_constants": {"about": "log₁₀ of rates in s⁻¹ over one saddle at one site, by harmonic transition-state theory. Each takes its method's energies, and r²SCAN+rVV10's quantum vibrations of the atoms that the zero-point terms cover, with those under 50 cm⁻¹ raised to that. The spread is that of the methods with dispersion. It isn't the whole error, since tunnelling, other paths, anharmonic motion and the other atoms' entropy are left out. None is given where a barrier is too low for the theory, or from a molecule that the method binds by under 3kT. They haven't been checked against measurements, and aren't rates of growth or etching.", "tables": [{"of": "From the surface before the step over the saddle.", "rates": [{"celsius": 400, "log10_per_second": {"r²SCAN+rVV10": -2.7, "HSE06-D3(BJ)": -2.5, "rev-vdW-DF2": -0.8, "RPBE": -1.2}, "spread_in_decades": 1.9}, {"celsius": 600, "log10_per_second": {"r²SCAN+rVV10": 1.2, "HSE06-D3(BJ)": 1.3, "rev-vdW-DF2": 2.6, "RPBE": 2.3}, "spread_in_decades": 1.4}, {"celsius": 800, "log10_per_second": {"r²SCAN+rVV10": 3.6, "HSE06-D3(BJ)": 3.7, "rev-vdW-DF2": 4.7, "RPBE": 4.5}, "spread_in_decades": 1.1}, {"celsius": 1000, "log10_per_second": {"r²SCAN+rVV10": 5.2, "HSE06-D3(BJ)": 5.3, "rev-vdW-DF2": 6.2, "RPBE": 6.0}, "spread_in_decades": 1.0}]}]}, "notes": ["HSE06-D3(BJ)'s values are less sure, since the program warned of the surface before the step, the saddle and the path's end (dispersion reference change)."], "states": {"about": "All of these are r²SCAN+rVV10's, unless a key names another method. An atom's number is its place in the cell, and a bonded neighbour is any atom within about 1.3 times the sum of the covalent radii, which at a saddle can be a mere contact. Energies count from the surface before the step, with any arriving gas far away. An imaginary wavenumber is from DFT's curvature along a direction that the optimiser's model gave, so its size is a lower limit. Stiff vibrations are the harmonic ones above 1300 cm⁻¹, of the atoms around the reacting bonds alone. Bader's charges are left out where their basins were doubtful, and on a slab with covalent bonds between like atoms, where their signs can mislead. Löwdin's are on another scale, and are too positive by the electrons that their orbitals miss, as their mean shows. Atoms' moments are Hirshfeld's. A slab's gap and edges are those of the whole thin slab at its k-points, surface states and underside included, so they aren't the material's own. Those points omit Γ, so they can overstate even the slab's gap, and serve only to compare states. Where a molecule has no bound empty level, its LUMO is a state of its box. The dipole is the whole cell's, and is positive where its positive end is on top.", "in_order": [{"state": "the surface before the step", "is": "a minimum", "energy_eV": 0.0, "lengths_Å": {"H145–H146": 3.91, "Si11–H145": 1.49, "Si15–H146": 1.49}, "stiff_vibrations_per_cm": [2162, 2166], "bonded_neighbours_Å": {"Si11": "H145 1.49, Si27 2.37, Si23 2.37, Si12 2.40", "Si15": "H146 1.49, Si31 2.37, Si27 2.37, Si16 2.40", "H145": "Si11 1.49", "H146": "Si15 1.49"}, "loewdin_charges_e": {"Si11": 0.17, "Si15": 0.17, "H145": -0.04, "H146": -0.04, "mean of all atoms": 0.04}, "moments_muB": {"cell": 0.0, "Si12": -0.56, "Si16": 0.55}, "gap_eV": {"r²SCAN+rVV10": 0.43, "HSE06-D3(BJ)": 0.78}, "band_edges_from_the_vacuum_eV": {"r²SCAN+rVV10": {"highest_filled": -5.16, "lowest_empty": -4.73}, "HSE06-D3(BJ)": {"highest_filled": -5.3, "lowest_empty": -4.52}}, "dipole_e_Å": -0.23}, {"state": "the path's start", "is": "a minimum", "energy_eV": 0.0, "lengths_Å": {"H145–H146": 3.91, "Si11–H145": 1.49, "Si15–H146": 1.49}}, {"state": "the saddle", "is": "a saddle", "energy_eV": 2.26, "lengths_Å": {"H145–H146": 0.83, "Si11–H145": 2.17, "Si15–H146": 2.16}, "angles_deg": {"Si11–H145–H146": 132, "Si15–H146–H145": 132}, "imaginary_wavenumber_per_cm": 284, "stiff_vibrations_per_cm": [2757], "bonded_neighbours_Å": {"Si11": "Si27 2.33, Si12 2.37, Si23 2.38", "Si15": "Si27 2.35, Si16 2.37, Si31 2.38", "H145": "H146 0.83", "H146": "H145 0.83"}, "loewdin_charges_e": {"Si11": 0.06, "Si15": 0.02, "H145": 0.01, "H146": 0.02, "mean of all atoms": 0.04}, "moments_muB": {"cell": 0.0, "Si12": -0.53, "Si16": 0.51}, "gap_eV": {"r²SCAN+rVV10": 0.38, "HSE06-D3(BJ)": 0.7}, "dipole_e_Å": -0.24}, {"state": "the path's end", "is": "a minimum", "energy_eV": 2.09, "lengths_Å": {"H145–H146": 0.74, "Si11–H145": 3.49, "Si15–H146": 3.34}, "stiff_vibrations_per_cm": [4387], "bonded_neighbours_Å": {"Si11": "Si12 2.32, Si27 2.34, Si23 2.35", "Si15": "Si16 2.32, Si31 2.35, Si27 2.35", "H145": "H146 0.74", "H146": "H145 0.74"}, "loewdin_charges_e": {"Si11": 0.04, "Si15": 0.02, "H145": 0.04, "H146": 0.03, "mean of all atoms": 0.04}, "moments_muB": {"cell": 0.0, "Si12": -0.45, "Si16": 0.44, "Si15": -0.43, "Si11": 0.42}, "gap_eV": {"r²SCAN+rVV10": 0.41, "HSE06-D3(BJ)": 0.72}, "dipole_e_Å": -0.25}, {"state": "the surface after the step", "is": "a minimum", "bonded_neighbours_Å": {"Si11": "Si12 2.33, Si27 2.35, Si23 2.35", "Si15": "Si16 2.33, Si31 2.39, Si27 2.39"}, "loewdin_charges_e": {"Si11": 0.23, "Si15": -0.12, "mean of all atoms": 0.04}, "gap_eV": {"r²SCAN+rVV10": 0.43, "HSE06-D3(BJ)": 0.8}, "band_edges_from_the_vacuum_eV": {"r²SCAN+rVV10": {"highest_filled": -5.28, "lowest_empty": -4.85}, "HSE06-D3(BJ)": {"highest_filled": -5.44, "lowest_empty": -4.64}}, "dipole_e_Å": -0.34}, {"state": "the leaving gas", "is": "a molecule of H₂", "lengths_Å": {"H145–H146": 0.74}, "stiff_vibrations_per_cm": [4428], "bonded_neighbours_Å": {"H145": "H146 0.74", "H146": "H145 0.74"}, "loewdin_charges_e": {"H145": 0.04, "H146": 0.04, "mean of all atoms": 0.04}, "homo_lumo_gap_eV": {"r²SCAN+rVV10": 10.91, "HSE06-D3(BJ)": 11.49}}]}, "structures": {"about": "Positions in Å of the reacting groups and the atoms that hold them, with the vacuum along +z. The slab is periodic in its plane, so two bonded atoms may be printed a cell apart. The minima and saddles are r²SCAN+rVV10's.", "the path's start": "Si11 8.51 7.79 14.88; Si12 10.92 7.82 14.84; Si15 8.57 11.69 14.88; Si16 10.96 11.72 14.80; Si23 7.93 5.80 13.72; Si27 7.91 9.75 13.69; Si31 7.91 13.62 13.67; H145 8.02 7.81 16.29; H146 8.05 11.72 16.28", "the saddle": "Si11 8.54 7.87 14.78; Si12 10.91 7.83 14.80; Si15 8.56 11.60 14.88; Si16 10.92 11.71 14.75; Si23 7.91 5.81 13.76; Si27 7.90 9.76 13.58; Si31 7.89 13.58 13.74; H145 8.33 9.28 16.41; H146 8.33 10.11 16.43", "the path's end": "Si11 8.58 7.77 14.71; Si12 10.90 7.79 14.80; Si15 8.60 11.71 14.80; Si16 10.92 11.74 14.72; Si23 7.92 5.75 13.71; Si27 7.89 9.76 13.71; Si31 7.90 13.65 13.67; H145 8.24 9.44 17.76; H146 8.25 10.18 17.75"}, "notes_on_the_results": {"doubts": ["In at least one state a bare dimer is flat, with opposed spins, where the clean face's are buckled. "]}, "run_times": ["relaxations with the learned potential PET-MAD and D3(BJ) (146 atoms): 55 s on 8 vCPUs (AMD EPYC).", "r²SCAN+rVV10 relaxation in our DFT code, with the learned potential PET-MAD choosing the steps, 9 runs (144 to 146 atoms): 109 to 621 s each on 16 vCPUs (AMD EPYC).", "r²SCAN+rVV10 single point in our DFT code, with a search for lower electronic states, 12 runs (144 to 146 atoms): 268 to 731 s each on 16 vCPUs (AMD EPYC, Intel Xeon).", "search for the step's paths with the learned potential PET-MAD and D3(BJ) (146 atoms): 480 s on 16 vCPUs (Intel Xeon).", "r²SCAN+rVV10 search for saddles and their ends in our DFT code, with the learned potential PET-MAD choosing the steps (146 atoms): 1,974 s on 16 vCPUs (AMD EPYC).", "r²SCAN+rVV10 relaxation of a molecule in our DFT code, with the learned potential PET-MAD choosing the steps (2 atoms): 12 s on 8 vCPUs (AMD EPYC).", "r²SCAN+rVV10 single point of a molecule in our DFT code, with a search for lower electronic states (2 atoms): 16 s on 8 vCPUs (AMD EPYC).", "rev-vdW-DF2 single point of a molecule in our DFT code, with a search for lower electronic states (2 atoms): 18 s on 8 vCPUs (AMD EPYC).", "RPBE single point of a molecule in our DFT code, with a search for lower electronic states (2 atoms): 7 s on 8 vCPUs (Intel Xeon).", "HSE06-D3(BJ) single point of a molecule in our DFT code, with a search for lower electronic states (2 atoms): 14 s on 8 vCPUs (Intel Xeon).", "rev-vdW-DF2 single point in our DFT code, with a search for lower electronic states (146 atoms): 250 s on 16 vCPUs (AMD EPYC).", "RPBE single point in our DFT code, with a search for lower electronic states (146 atoms): 147 s on 16 vCPUs (AMD EPYC).", "HSE06-D3(BJ) single point in our DFT code, with a search for lower electronic states (146 atoms): 20 s on one H200.", "rev-vdW-DF2 single points on 3 structures in our DFT code, with a search for lower electronic states (146 atoms): 832 s on 16 vCPUs (Intel Xeon).", "RPBE single points on 3 structures in our DFT code, with a search for lower electronic states (146 atoms): 562 s on 16 vCPUs (AMD EPYC).", "HSE06-D3(BJ) single points on 3 structures in our DFT code, with a search for lower electronic states (146 atoms): 58 s on one H200.", "r²SCAN+rVV10 force constants by finite differences in our DFT code, 4 runs (144 to 146 atoms): 700 to 7,225 s each on 16 vCPUs (AMD EPYC, Intel Xeon).", "r²SCAN+rVV10 force constants by finite differences in our DFT code (2 atoms): 43 s on 8 vCPUs (Intel Xeon)."]}